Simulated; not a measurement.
{"formula": "NH4CoPO4·H2O", "space_group": "Pmn2_1", "property": "refractive index and optical absorption", "method": {"name": "r²SCAN+U+rVV10 by independent particles, moved to HSE06's gap, without excitons, local fields, phonons or spin–orbit coupling", "program": "dft", "known_error": "We have no test on magnets, and in our tests on 54 other crystals with direct gaps over 1.2 eV, it missed the refractive index measured below the gap by 3% on average."}, "notes": ["In a magnet one shift for all transitions is crude, and those within an ion's own shell, which colour many such crystals, are missing. Local fields would lower the index and the absorption most for light polarised perpendicular to its layers. In our tests on four layered semiconductors, that index less the one within the layers was 0.2 to 0.6 too high, so a large birefringence may be half the real one, and a small one many times too small or of the wrong sign.", "The onsets share the error of HSE06's gap. In our tests on 44 magnetic insulators of 3d metals, HSE06 missed the measured gap, mostly an edge of absorption, by 0.7 eV on average, and was usually too wide.", "Coordinates of k are in the reciprocal axes of the conventional cell.", "The remaining notes are on the crystal's structure and ground state.", "In our tests on oxides, the gap in r²SCAN with a U missed measured ones by 0.5 eV on average, and was about as often too wide as too narrow.", "r²SCAN+U+rVV10 can choose the wrong magnetic order, or give one to a crystal that really has none."], "structure": {"cell": {"a": 5.592, "b": 8.73, "c": 4.752}, "sites": [["N", "2a", 0, 0.0269, 0], ["H", "2a", 0, 0.9615, 0.1844], ["H", "2a", 0, 0.9555, 0.8238], ["H", "4b", 0.1389, 0.3103, 0.4373], ["H", "4b", 0.1518, 0.0932, 0.9952], ["Co", "2a", 0, 0.4741, 0.8649], ["P", "2a", 0, 0.6929, 0.4379], ["O", "2a", 0, 0.2953, 0.5592], ["O", "2a", 0, 0.6656, 0.123], ["O", "2a", 0, 0.8662, 0.4977], ["O", "4b", 0.2199, 0.6169, 0.5856]], "relaxed_in": "r²SCAN+U+rVV10 (U = 2.3 eV on Co)", "starting_structure": "a measured one from the Crystallography Open Database"}, "values": {"refractive_index_at_long_wavelengths": 1.62, "electronic_permittivity": 2.64, "refractive_index_at_589_nm": 1.64, "refractive_index_at_589_nm_by_polarisation": {"along a": 1.64, "along b": 1.62, "along c": 1.65}, "birefringence_at_long_wavelengths": 0.031, "birefringence_at_589_nm": 0.032, "abbe_number": 65, "onset_of_direct_absorption_at_1_per_μm_eV": 4.93, "onset_above_band_gap_eV": 0.29, "onset_of_direct_absorption_at_10_per_μm_eV": 7.23, "direct_absorption_at_589_nm_per_μm": 0, "efficiency_of_an_ideal_solar_cell_0.5_μm_thick_by_direct_absorption_percent": 0.0}, "ground_state": {"method": "r²SCAN+U+rVV10", "program": "dft", "energy_above_hull_meV_per_atom": 0, "magnetic_order": "antiferromagnetic"}, "notes_on_the_results": {"notes": ["Every transition is moved up by 1.21 eV, which makes the least direct gap 4.64 eV, as in HSE06. That is also its band gap.", "The transition across r²SCAN+U+rVV10's least direct gap, at the zone-boundary point k = (0, 0.5, 0), is forbidden or nearly so: its Kane energy 2|p|²/m is under 0.01 eV. No transition at that point up to 3.0 eV higher has a mean Kane energy of 1 eV.", "Some polarisation reaches 1 per μm at 4.77 eV, and each has done so by 5.49 eV. But they don't all reach it at once until 6.22 eV. By axis, it is first reached at 4.77 eV along a, 5.15 eV along b and 5.48 eV along c.", "Up to 12 eV, the mean ε₂, smoothed by 0.1 eV, has a peak of 1.0 at 7.6 eV."]}, "run_times": {"this_property": ["HSE06 single point with band energies (28 atoms, 24 k-points, bands at 5 k-points, spin-polarised): 61 s on 16 vCPUs (AMD EPYC).", "r²SCAN+U+rVV10 single point with independent-particle optics, 2 runs (28 atoms, 180 k-points, spin-polarised): 89 s (1 k-point for the optics, 48 empty bands) and 12 min (72 empty bands, k·p interpolation between the k-points) on 16 vCPUs (AMD EPYC).", "Together these used 3.8 vCPU-hours."]}}